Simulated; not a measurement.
{"formula": "K6Na2MnW6O24·12H2O", "space_group": "R-3m", "property": "Bader charges", "method": {"name": "r²SCAN+U (U = 1.7 eV on Mn and 3 eV on W), with Bader's analysis of the density", "program": "our DFT code", "known_error": "In our tests on over 100 crystals, our DFT code's and VASP's mean charges of an element differed by 0.01 e in the median, and by about 0.3 e at most, in perchlorates, where our DFT code's match a calculation with all the electrons."}, "notes": ["Sites are numbered by element in the order of the structure's list, and are given only where an element's atoms differ by 0.05 e or more.", "A Bader charge is not an oxidation state: in a salt it's usually smaller, and in an alloy it also counts how the atoms share the space.", "Our own script averages the atoms' charges, and gives any maximum of the density on a bond between two like atoms of a non-metal or metalloid to those atoms.", "The values leave out spin–orbit coupling.", "The remaining notes are on the crystal's structure and ground state.", "In our tests on oxides, the gap in r²SCAN with a U missed measured ones by 0.5 eV on average, and was about as often too wide as too narrow.", "r²SCAN+U can choose the wrong magnetic order, or give one to a crystal that really has none."], "caution": "The crystal's structure or ground state is in some doubt; see the notes after the results.", "values": {"mean_charges_e": {"K": 0.89, "Na": 0.9, "Mn": 2.01, "W": 3.12, "O": -1.18, "H": 0.62}, "charges_of_unlike_sites_e": {"O1": -1.22, "O2": -1.26, "O3": -1.26, "O4": -1.22, "O5": -1.08}, "mean_basin_volumes_Å3": {"K": 19.4, "Na": 8.2, "Mn": 7.1, "W": 9.0, "O": 16.6, "H": 1.9}}, "structure": {"cell": {"a": 13.043, "c": 18.267}, "sites": [["K", "18h", 0.1443, 0.8557, 0.1882], ["Na", "6c", 0, 0, 0.2661], ["Mn", "3a", 0, 0, 0], ["W", "18f", 0.2449, 0, 0], ["O", "18h", 0.0746, 0.9254, 0.0517], ["O", "18h", 0.0904, 0.9096, 0.33], ["O", "18h", 0.0884, 0.9116, 0.804], ["O", "18h", 0.1447, 0.8553, 0.945], ["O", "36i", 0.0226, 0.3895, 0.2656], ["H", "18h", 0.0985, 0.9015, 0.8556], ["H", "18h", 0.1261, 0.8739, 0.7774], ["H", "36i", 0.0442, 0.2077, 0.3575]], "relaxed_in": "r²SCAN+U (U = 1.7 eV on Mn and 3 eV on W)", "starting_structure": "a measured one from the Crystallography Open Database"}, "ground_state": {"method": "r²SCAN+U", "program": "our DFT code", "energy_above_hull_meV_per_atom": 0, "magnetic_order": "ferromagnetic", "kind_of_order_is_decided_in_this_method": false}, "notes_on_the_results": {"notes": ["The basins leave out 7% of the cell, where the density is under 0.001 electrons per bohr³.", "The remaining notes are on the crystal's structure and ground state.", "The magnetic order is undecided, since the lowest states are too close to rank with confidence. The spins lie 9.7 Å or more apart and hardly couple, so they would be paramagnetic at all but the lowest temperatures."]}, "run_times": {"this_property": ["Our DFT code, r²SCAN+U single point with Bader charges (75 atoms, 50 k-points, spin-polarised): 96 s on 16 vCPUs (AMD EPYC)."]}}